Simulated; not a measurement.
{"formula": "Li4Y3ThS8", "space_group": "R-3m", "property": "Bader charges", "method": {"name": "r²SCAN, with Bader's analysis of the density", "program": "our DFT code", "known_error": "In our tests on over 100 crystals, our DFT code's and VASP's mean charges of an element differed by 0.01 e in the median, and by about 0.3 e at most, in perchlorates, where our DFT code's match a calculation with all the electrons."}, "notes": ["A Bader charge is not an oxidation state: in a salt it's usually smaller, and in an alloy it also counts how the atoms share the space.", "Our own script averages the atoms' charges, and gives any maximum of the density on a bond between two like atoms of a non-metal or metalloid to those atoms.", "Electrons between the atoms, as in an electride, count as an atom's unless the density has a maximum there.", "The values leave out spin–orbit coupling."], "values": {"mean_charges_e": {"Li": 0.91, "Y": 1.96, "Th": 2.24, "S": -1.47}, "mean_basin_volumes_Å3": {"Li": 3.9, "Y": 14.5, "Th": 20.7, "S": 31.3}}, "structure": {"cell": {"a": 7.849, "c": 18.58}, "sites": [["Li", "3a", 0, 0, 0], ["Li", "9e", 0.5, 0, 0], ["Y", "9d", 0.5, 0, 0.5], ["Th", "3b", 0, 0, 0.5], ["S", "6c", 0, 0, 0.2502], ["S", "18h", 0.1645, 0.8355, 0.0814]], "relaxed_in": "r²SCAN", "starting_structure": "a calculated one from the Alexandria database"}, "ground_state": {"method": "r²SCAN", "program": "our DFT code", "energy_above_hull_meV_per_atom": 36, "magnetic_order": "none"}, "notes_on_the_results": {"notes": ["The remaining notes are on the crystal's structure and ground state.", "The ground state's Fermi level lies about 0.5 eV above a gap of about 2.4 eV, with 1 electron between them for every 16 atoms."]}, "run_times": {"this_property": ["Our DFT code, r²SCAN single point with Bader charges (16 atoms, 9×9×9 k-mesh): 17 s on 16 vCPUs (Intel Xeon)."]}}